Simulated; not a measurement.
{"formula": "Gd2CoZnAs2O2", "space_group": "P-4m2", "property": "refractive index and optical absorption", "method": {"name": "r²SCAN by independent particles, moved to HSE06's gap, without excitons, local fields, phonons or spin–orbit coupling", "program": "dft", "known_error": "We have no test on magnets, and in our tests on 54 other crystals with direct gaps over 1.2 eV, it missed the refractive index measured below the gap by 3% on average."}, "notes": ["HSE06 can hold up moments and open a false gap in a compound that is really a metal, as many with one d electron or a mixed valence are.", "The onsets share the error of HSE06's gap. In our tests on 44 magnetic insulators of 3d metals, HSE06 missed the measured gap, mostly an edge of absorption, by 0.7 eV on average, and was usually too wide.", "The remaining notes are on the crystal's structure and ground state.", "r²SCAN can choose the wrong magnetic order, or give one to a crystal that really has none."], "caution": "Some of these results are doubtful; see the notes after them.", "structure": {"cell": {"a": 3.937, "c": 8.828}, "sites": [["Gd", "2g", 0, 0.5, 0.3712], ["Co", "1a", 0, 0, 0], ["Zn", "1b", 0.5, 0.5, 0], ["As", "2g", 0, 0.5, 0.828], ["O", "1c", 0.5, 0.5, 0.5], ["O", "1d", 0, 0, 0.5]], "relaxed_in": "r²SCAN", "starting_structure": "a calculated one from the Open Quantum Materials Database"}, "values": {"refractive_index_at_long_wavelengths": 3.04, "electronic_permittivity": 9.24, "refractive_index_at_589_nm": 3.73, "refractive_index_at_589_nm_by_polarisation": {"across c": 4.02, "along c": 3.07}, "birefringence_at_long_wavelengths": 0.447, "birefringence_at_589_nm": 0.947, "abbe_number": null, "onset_of_direct_absorption_at_1_per_μm_eV": 1.82, "onset_above_band_gap_eV": 0.72, "onset_of_direct_absorption_at_10_per_μm_eV": 2.28, "direct_absorption_at_589_nm_per_μm": 6.2, "efficiency_of_an_ideal_solar_cell_0.5_μm_thick_by_direct_absorption_percent": 13.6}, "ground_state": {"method": "r²SCAN", "program": "dft", "energy_above_hull_meV_per_atom": 51, "magnetic_order": "antiferromagnetic"}, "notes_on_the_results": {"notes": ["Every transition is moved up by 1.30 eV, which makes the least direct gap 1.80 eV, as in HSE06. The band gap in HSE06 is 1.10 eV, and without phonons nothing is absorbed between the two.", "The transition across r²SCAN's least direct gap is weak: its Kane energy 2|p|²/m is 0.07 eV, as a mean over polarisations (0.10 across c and 0.00 along c). The first transition at that point whose mean Kane energy is 1 eV or more lies 2.59 eV higher.", "Some polarisation reaches 1 per μm at 1.81 eV, and at 2.19 eV all of them do, a spread of 0.39 eV. By axis, it is first reached at 1.81 eV across c and 2.19 eV along c.", "Up to 9 eV, the mean ε₂, smoothed by 0.1 eV, has peaks of 11 at 3.1 eV, 7.3 at 4.4 eV and 11 at 6.9 eV.", "Light of 589 nm lies above the direct gap, so the index there is the real part of a complex one, which we haven't tested and which can change fast with the wavelength. The mean index doesn't rise from 656 nm to 486, where it is 3.58 and 3.51, so it has no Abbe number.", "Sunlight (AM1.5G) offers 44.2 mA/cm² above the band gap of 1.10 eV, of which a film 500 nm thick on a mirror, with no reflection at its front, absorbs 18.8 by direct transitions. With only the radiative loss of a perfect absorber with that gap, a film's efficiency would be 13.6%. With so indirect a gap a real film also absorbs with a phonon's help, as silicon does, and could be far more efficient. That is as uncertain as the absorption near the edge.", "The shift exceeds the gap that it corrects, so the strength of the absorption near the edge is uncertain. Where that absorption is strong, the index is uncertain too, even at long wavelengths. In a magnet one shift for all transitions is crude, and those within an ion's own shell, which colour many such crystals, are missing. Its magnetic order, with its orbitals, has less symmetry than the given structure, and so adds to any difference between polarisations. Domains, or warmth, would average that part out. r²SCAN misplaces the f levels of Gd, so the transitions from or to them are unreliable.", "The remaining notes are on the crystal's structure and ground state.", "Without a U, the gap in r²SCAN of a compound with moments on an open d shell can be several times too narrow."]}, "run_times": {"this_property": ["HSE06 single point with band energies (16 atoms, 24 k-points, bands at 5 k-points, spin-polarised): 81 s on 16 vCPUs (Intel Xeon).", "r²SCAN single point with independent-particle optics (16 atoms, 150 k-points, 75-point k-mesh for the optics, 221 bands, k·p interpolation between the k-points, spin-polarised): 2.6 min on 16 vCPUs (Intel Xeon).", "r²SCAN single point with independent-particle optics (16 atoms, 150 k-points, 1 k-point for the optics, 78 empty bands, spin-polarised): 2.0 min on 16 vCPUs (Intel Xeon).", "Together these used 94 vCPU-minutes."]}}